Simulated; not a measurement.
{"formula": "Ba3CoRu2O9", "space_group": "Cmcm", "property": "refractive index and optical absorption", "method": {"name": "r²SCAN+U by independent particles, moved to HSE06's gap, without excitons, local fields, phonons or spin–orbit coupling", "program": "dft", "known_error": "We have no test on magnets, and in our tests on 54 other crystals with direct gaps over 1.2 eV, it missed the refractive index measured below the gap by 3% on average."}, "notes": ["In a magnet one shift for all transitions is crude, and those within an ion's own shell, which colour many such crystals, are missing.", "The onsets share the error of HSE06's gap. In our tests on 44 magnetic insulators of 3d metals, HSE06 missed the measured gap, mostly an edge of absorption, by 0.7 eV on average, and was usually too wide.", "The remaining notes are on the crystal's structure and ground state.", "The crystal's structure is within 0.1 Å of space group P6_3/mmc.", "r²SCAN+U can choose the wrong magnetic order, or give one to a crystal that really has none.", "With a U, an order of the d orbitals can distort a crystal far more than it really does."], "caution": "Some of these results are doubtful; see the notes after them.", "structure": {"cell": {"a": 5.778, "b": 9.979, "c": 14.2}, "sites": [["Ba", "4c", 0, 0.0026, 0.25], ["Ba", "8f", 0, 0.3352, 0.0892], ["Co", "4a", 0, 0, 0], ["Ru", "8f", 0, 0.331, 0.6543], ["O", "4c", 0, 0.5184, 0.25], ["O", "8f", 0, 0.1671, 0.5855], ["O", "8g", 0.2266, 0.7435, 0.25], ["O", "16h", 0.2409, 0.4113, 0.5824]], "relaxed_in": "r²SCAN+U (U = 2.3 eV on Co)", "starting_structure": "a calculated one from the Materials Project"}, "values": {"refractive_index_at_long_wavelengths": 2.44, "electronic_permittivity": 5.96, "refractive_index_at_589_nm": 2.76, "refractive_index_at_589_nm_by_polarisation": {"along a": 2.71, "along b": 2.6, "along c": 2.95}, "birefringence_at_long_wavelengths": 0.144, "birefringence_at_589_nm": 0.341, "abbe_number": null, "onset_of_direct_absorption_at_1_per_μm_eV": 2.38, "onset_above_band_gap_eV": 0.14, "onset_of_direct_absorption_at_10_per_μm_eV": 2.53, "direct_absorption_at_589_nm_per_μm": 0, "efficiency_of_an_ideal_solar_cell_0.5_μm_thick_by_direct_absorption_percent": 14.1}, "ground_state": {"method": "r²SCAN+U", "program": "dft", "energy_above_hull_meV_per_atom": 0, "magnetic_order": "antiferromagnetic"}, "notes_on_the_results": {"notes": ["Every transition is moved up by 1.01 eV, which makes the least direct gap 2.28 eV, as in HSE06. The band gap in HSE06 is 2.24 eV, and without phonons nothing is absorbed between the two.", "The transition across r²SCAN+U's least direct gap is forbidden or nearly so: its Kane energy 2|p|²/m is under 0.01 eV. The first transition at that point whose mean Kane energy is 1 eV or more lies 2.09 eV higher.", "Some polarisation reaches 1 per μm at 2.36 eV, and at 2.46 eV all of them do, a spread of 0.10 eV. By axis, it is first reached at 2.42 eV along a, 2.46 eV along b and 2.36 eV along c.", "Up to 9 eV, the mean ε₂, smoothed, has peaks of 6.4 at 2.8 eV, 4.8 at 4.3 eV, 6.7 at 5.9 eV and 3.9 at 7.2 eV.", "The mean index rises by 0.6071 from 656 to 486 nm, for an Abbe number of 2.9, which doesn't count, since the crystal absorbs at or near those wavelengths.", "Sunlight (AM1.5G) offers 9.9 mA/cm² above the band gap of 2.24 eV, of which a film 500 nm thick on a mirror, with no reflection at its front, absorbs 7.9. With only the radiative loss of a perfect absorber with that gap, a film's efficiency would be 14.1%.", "HSE06 can hold up moments and open a false gap in a compound of a 4d or 5d metal that is really a metal, as many ruthenates and molybdates are.", "The remaining notes are on the crystal's structure and ground state.", "The crystal's relaxation began in space group P6_3/mmc with 30 atoms in the primitive cell, and didn't keep that symmetry.", "The crystal has moments on Ru, which has no U, and in our tests on such compounds the gap in r²SCAN+U was typically a third of HSE06's.", "The ground state leaves out spin–orbit coupling, which is strong on Ru, and can change or remove the moments, and with them the order and any gap."]}, "run_times": {"this_property": ["HSE06 single point with band energies (60 atoms, 8 k-points, bands at 7 k-points, spin-polarised): 2.0 min on 32 vCPUs (AMD EPYC).", "r²SCAN+U single point with independent-particle optics (60 atoms, 72 k-points, 296 empty bands, spin-polarised): 66 min on 32 vCPUs (AMD EPYC).", "r²SCAN+U single point with independent-particle optics (60 atoms, 72 k-points, 1 k-point for the optics, 196 empty bands, spin-polarised): 5.9 min on 16 vCPUs (AMD EPYC).", "Together these used 38 vCPU-hours."]}}